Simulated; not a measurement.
{"formula": "CsYTe3O8", "space_group": "R-3", "property": "relaxed structure and ground state", "method": {"name": "optB86b-vdW", "program": "VASP 6.6.1", "in_general": "The crystal is relaxed with density functional theory in VASP, a plane-wave PAW code, using optB86b-vdW, a nonlocal van der Waals functional, with spin. DFT starts from a learned potential's guess (PET-MAD or PET-OMat) where that lies near the starting structure, and from the starting structure too where the guess goes far. A few collinear magnetic orders are tried wherever a moment survives, and the relaxation keeps the starting symmetry unless such an order lowers it. All this is at 0 K, for perfectly ordered crystals, without zero-point energy, spin–orbit coupling or a Hubbard U. VASP gives the energies, forces and stresses, and our own optimiser moves the atoms and the cell, with the stress corrected for the finite cutoff."}, "structure": {"cell": {"a": 7.332, "c": 28.979}, "sites": [["Cs", "6c", 0, 0, 0.1423], ["Y", "3a", 0, 0, 0], ["Y", "3b", 0, 0, 0.5], ["Te", "18f", 0.0021, 0.5042, 0.9412], ["O", "6c", 0, 0, 0.2606], ["O", "6c", 0, 0, 0.3801], ["O", "18f", 0.0076, 0.25, 0.9512], ["O", "18f", 0.0418, 0.5101, 0.1226]], "relaxed_in": "optB86b-vdW", "starting_structure": "a measured one from the Crystallography Open Database", "before_relaxation": {"space_group": "R-3", "cell": {"a": 7.377, "c": 28.933}, "sites": [["Cs", "6c", 0, 0, 0.1426], ["Y", "3a", 0, 0, 0], ["Y", "3b", 0, 0, 0.5], ["Te", "18f", 0.0017, 0.4951, 0.94], ["O", "6c", 0, 0, 0.2593], ["O", "6c", 0, 0, 0.3819], ["O", "18f", 0.0063, 0.2477, 0.9513], ["O", "18f", 0.0424, 0.5274, 0.1228]]}}, "values": {"volume_Å3_per_atom": 17.3, "density_g_per_cm3": 5.41, "formation_energy_eV_per_atom": -1.831, "band_gap_eV": 3.34, "least_direct_gap_eV": 3.38, "magnetic_order": "none"}, "measured": ["Measured at 298 K: a = 7.377 Å and c = 28.933 Å (Kim et al., Inorganic Chemistry, 2014; COD 4341956). The relaxed volume is 1.1% smaller. In the measured cell, the relaxed fractional coordinates put every atom within 0.13 Å of its measured place."], "notes_on_the_results": {"notes": ["Relaxed CsYTe₃O₈: space group R-3, 26 atoms in the primitive cell, 17.30 Å³ per atom, 5.41 g/cm³", "Neighbours: Cs has 13 O at 3.10 to 3.80 Å. Y1 has 6 O at 2.29 Å [YO₆ octahedron, angles 86 to 94°]. Y2 has 6 O at 2.25 Å [YO₆ octahedron]. Te has 4 O (2 at 1.87 to 1.91 and 2 at 2.14 to 2.16 Å, the nearest two 100° apart). O1 has 3 Te at 2.14 Å and 1 Cs at 3.43 Å. O2 has 3 Te at 2.16 Å. O3 has 1 Te at 1.91 Å, 1 Y at 2.29 Å and 1 Cs at 3.25 Å. O4 has 1 Te at 1.87 Å, 1 Y at 2.25 Å and 3 Cs (1 at 3.10, 1 at 3.64 and 1 at 3.80 Å).", "Formation energy: −1.831 eV per atom, from bcc Cs (space group Im-3m), hcp Y (space group P6_3/mmc), trigonal Te (space group P3_121) and O₂ molecules.", "Magnetism: no moments survive from a start with parallel spins.", "Band gap (optB86b-vdW): 3.34 eV, indirect, from the zone-boundary point k = (0, 0.5, 1) to a point near k = (0.36, 0.28, 0.51). The least direct gap is 3.38 eV, at a point near k = (0.52, −0.19, 0.28). Here k is in the reciprocal axes of the conventional cell."]}, "run_times": {"this_calculation": ["VASP, optB86b-vdW single point, 2 runs (26 atoms): 90 s (16 k-points, spin-polarised, light settings) and 1.8 min (49 k-points) on 32 vCPUs.", "The learned potential PET-OMat, finite-difference Hessian to precondition DFT's relaxation (26 atoms): 9 s on 4 vCPUs (Intel Xeon).", "VASP, optB86b-vdW relaxation (26 atoms, 16 k-points, 4 steps): 5.5 min on 32 vCPUs (AMD EPYC).", "VASP, optB86b-vdW single point with band energies (26 atoms, 25 k-points, bands at 134 k-points): 10 min on 32 vCPUs (Intel Xeon).", "Together these used 10 vCPU-hours."]}}